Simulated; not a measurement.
{"material": "amorphous SiO₂/largely crystalline HfO₂ with an oxide layer of 50% Al and 50% Be, at 3.6×10¹⁴ cations/cm²", "family": "thinner and thicker dipole layers between amorphous silica and largely crystalline hafnia", "design": {"dopant": "Be", "codopant": "Al", "share": 50, "cations": 4}, "added_cations_1e14_per_cm2": {"Al": 1.81, "Be": 1.81}, "method": "Learned potentials made this structure. NEP89 quenched the two films, and PET-MAD relaxed them, and then, with every mass set to 25 u, melted the middle of the stack at 5000 K, held it at 3200 K for 4.5 ps, cooled it to 1400 K in 9 ps and then to 100 K, and relaxed it. r²SCAN at 500 eV (PAW, Γ point, dipole correction) then relaxed it for up to 12 steps, towards 0.12 eV/Å. Atoms tagged 0 stayed where the potentials put them, and those tagged 2 moved as one body. The undoped stacks' and crystalline oxides' values were calculated beforehand in the DFT code, with the same PAW files. A threshold shift is the vacuum step of a blank, which is the same stack with a layer of HfO₂, less this stack's. The blank's layer has as many cations as this one. What HSE06 adds to the blank is taken from a blank with eight. No cell was tested for whether bonds still join the silica to the hafnia.", "check_against_measurements": "At this dose the method failed its check. With La, Al and Y, mean shifts from the blank were 0.165 V off, where predicting no shift gives 0.166, though the three came out in the measured order. From the stack with no layer, which wasn't the check's zero, they were 0.05 V off. The measured values were interpolated or scaled from other doses, and the other elements and quantities are unchecked at this one. Measured with Al alone, in other stacks: +40 mV for each 10¹⁴/cm² (Suarez-Segovia et al., IEEE Electron Device Letters), and +0.12 V for 0.56 nm of its oxide (Zheng et al., IEEE Transactions on Electron Devices, 2022). No measured shift was compared for Be.", "limits": "There is no silicon channel, gate metal or fixed charge, and the layer was put at the interface by hand. The potentials have no explicit long-range electrostatics. PET-MAD's energies favour large dipoles more than r²SCAN's do, so it probably exaggerates differences between layers. The slab's free faces can set its gap. The melt's height is fixed by an assumed volume for each oxide, which the added thickness mostly repeats.", "note": "This is one small glass. Its step scatters from glass to glass by 0.6 to 1.2 V, depending on the layer, so only the mean of many is a prediction. A state's shares are as the DFT code divides it among the atoms, and another division would give other shares.", "zero_of_the_shifts": "The blank only adds HfO₂ to HfO₂, which should shift nothing, yet its vacuum step lies 0.21 ± 0.05 V from that of the stack with no layer, for an unknown cause. So the zero of these shifts is unsure by about that much, and those from the blank were mostly more negative than the measured ones.", "threshold_shift_of_all_cells_V": {"mean": 0.135, "standard_error": 0.071, "cells": 126, "mean_from_the_stack_with_no_layer": 0.341}, "r2SCAN": {"vacuum_step_hafnia_less_silica_eV": -0.232, "slab_gap_eV": 4.048, "highest_filled_state_shares": {"O": 0.96, "Si": 0.0, "Hf": 0.04, "Be": 0.0, "Al": 0.0}, "lowest_empty_state_shares": {"O": 0.42, "Si": 0.02, "Hf": 0.54, "Be": 0.01, "Al": 0.0}, "threshold_shift_V": -1.364, "largest_force_left_eV_per_angstrom": 0.084, "dopants": {"Al": {"effective_coordination_number": 3.69, "oxygen_bond_angstrom": 1.764, "share_of_its_oxygens_on_Si": 0.5, "share_of_its_oxygens_on_Hf": 0.5}, "Be": {"effective_coordination_number": 3.74, "oxygen_bond_angstrom": 1.65, "share_of_its_oxygens_on_Si": 0.25, "share_of_its_oxygens_on_Hf": 1.0}}, "Si_O_Si_bridges": 39, "oxygens_on_one_Si": 18, "O_O_bonds": 0}, "structure_from_the_learned_potentials": {"cell_angstrom": [10.5, 10.5, 27.0], "elements": "O O Si O O O O O O Si Si O Si Si Si O O O Si O O O Si O O O Si Si O O Si O O O Si O Si O O Si O O O O O Si O Si O Si Si O O Si Si Si O O O O O Si O O O O Si Si O O O O Hf O O Hf Hf O O Hf O O O Hf O O O O O O O O O Hf O O O Hf Hf O O Hf O Hf O O Hf O Hf O Hf O O O Hf O Hf Hf O O O O O Hf Hf O Hf Hf Hf Hf O O O O O O Hf O O O O Hf O O O Be O Al Be O O Al O", "tags": "011110111000001011111011111000010110111000100010011000110110111011010101211221211111222112112222112221111222212121111222221121121111112211222222111111111", "positions_angstrom": [[4.499, 5.243, 7.918], [1.93, 2.565, 9.596], [5.713, 3.583, 16.928], [6.868, 2.532, 11.552], [1.512, 8.326, 10.657], [5.368, 9.921, 7.748], [5.486, 9.01, 14.033], [6.913, 4.692, 12.968], [9.911, 3.513, 9.32], [0.792, 3.009, 8.569], [7.914, 2.068, 6.294], [8.447, 5.785, 8.428], [2.76, 0.124, 5.554], [0.438, 2.083, 5.784], [9.351, 5.043, 9.614], [2.792, 8.955, 5.14], [9.958, 4.85, 13.273], [6.761, 7.865, 11.5], [1.033, 4.906, 12.903], [8.37, 4.764, 10.869], [10.49, 6.11, 10.042], [0.823, 3.657, 5.399], [0.385, 7.256, 11.144], [5.816, 1.054, 9.76], [6.675, 6.767, 14.579], [7.846, 10.287, 11.667], [0.16, 0.782, 14.064], [3.788, 9.513, 7.941], [1.086, 4.467, 7.85], [6.609, 2.054, 5.289], [2.963, 7.455, 5.971], [4.892, 6.913, 9.958], [4.731, 3.863, 5.664], [5.267, 0.9, 12.523], [4.648, 5.377, 9.525], [4.02, 1.155, 5.135], [2.706, 3.453, 10.71], [1.169, 6.434, 12.323], [4.166, 1.205, 14.818], [8.201, 5.135, 6.971], [9.337, 1.757, 5.541], [6.716, 5.608, 6.402], [0.634, 9.754, 13.839], [8.079, 3.522, 6.998], [2.84, 0.066, 7.173], [6.01, 0.874, 8.164], [5.855, 4.536, 10.283], [5.057, 2.26, 5.822], [9.622, 5.495, 6.2], [8.094, 8.73, 11.97], [5.386, 1.737, 11.149], [3.342, 8.028, 7.448], [1.396, 0.926, 5.094], [5.08, 5.308, 6.389], [2.804, 9.272, 10.93], [6.979, 4.217, 11.415], [7.493, 1.018, 7.485], [2.617, 10.423, 12.033], [3.244, 4.849, 10.112], [1.676, 6.366, 5.988], [4.042, 2.608, 11.085], [6.882, 8.394, 14.554], [4.765, 6.271, 12.54], [4.261, 6.503, 5.591], [3.411, 9.698, 9.506], [4.665, 3.451, 14.028], [0.707, 5.04, 6.338], [5.201, 7.41, 11.482], [0.707, 1.94, 7.366], [1.614, 3.811, 11.841], [5.08, 1.998, 7.434], [4.097, 8.59, 11.762], [9.105, 4.709, 20.367], [0.385, 8.962, 16.668], [8.984, 10.108, 18.223], [3.854, 2.123, 21.473], [7.354, 2.124, 21.475], [1.975, 4.602, 14.219], [5.603, 6.072, 21.848], [7.273, 8.984, 17.795], [2.113, 10.23, 18.193], [3.636, 5.895, 15.635], [6.481, 4.673, 15.906], [5.099, 5.398, 14.268], [0.35, 8.846, 20.091], [9.106, 3.267, 21.897], [3.853, 8.845, 20.088], [8.17, 8.58, 13.585], [7.318, 9.247, 15.866], [3.858, 6.124, 19.889], [6.087, 7.285, 17.535], [0.814, 5.194, 16.465], [7.348, 8.844, 20.09], [9.098, 9.958, 20.374], [7.352, 6.125, 19.889], [9.099, 0.824, 21.847], [1.482, 1.72, 14.112], [0.417, 3.692, 17.715], [5.601, 9.962, 20.377], [7.358, 3.595, 20.081], [2.103, 3.265, 21.891], [0.212, 0.411, 17.573], [5.426, 9.802, 18.148], [2.813, 2.738, 15.155], [8.839, 6.331, 15.93], [0.354, 6.126, 19.888], [5.606, 4.712, 20.366], [5.602, 0.827, 21.854], [0.35, 7.368, 21.477], [9.946, 0.721, 15.593], [3.852, 7.37, 21.477], [6.592, 2.274, 17.056], [9.098, 8.513, 21.902], [5.7, 4.694, 18.207], [7.51, 5.917, 17.642], [9.572, 2.145, 17.637], [3.755, 5.692, 17.704], [0.352, 2.122, 21.471], [2.102, 6.07, 21.844], [3.856, 3.594, 20.079], [2.102, 0.823, 21.844], [0.35, 0.875, 19.888], [8.892, 3.564, 15.416], [8.253, 1.878, 15.971], [7.348, 7.369, 21.478], [1.573, 2.297, 16.769], [8.388, 5.134, 14.393], [2.102, 9.957, 20.372], [3.916, 10.12, 13.588], [10.428, 6.977, 16.978], [2.225, 4.633, 18.333], [9.201, 4.819, 18.216], [9.491, 1.403, 13.153], [2.909, 7.478, 17.689], [3.86, 0.875, 19.89], [2.102, 8.512, 21.9], [3.602, 9.258, 17.399], [1.092, 7.106, 15.144], [7.349, 0.875, 19.891], [0.354, 3.595, 20.077], [5.599, 8.516, 21.906], [2.106, 4.709, 20.366], [9.102, 6.072, 21.846], [5.604, 3.269, 21.892], [9.482, 8.044, 11.44], [1.902, 5.78, 15.32], [4.13, 3.515, 16.696], [7.824, 1.186, 12.719], [5.392, 1.973, 14.036], [2.986, 9.341, 15.388], [8.722, 7.514, 18.045], [1.276, 8.812, 15.125], [7.0, 1.642, 14.261]]}, "structure_after_r2SCAN": {"cell_angstrom": [10.5, 10.5, 27.0], "elements": "O O Si O O O O O O Si Si O Si Si Si O O O Si O O O Si O O O Si Si O O Si O O O Si O Si O O Si O O O O O Si O Si O Si Si O O Si Si Si O O O O O Si O O O O Si Si O O O O Hf O O Hf Hf O O Hf O O O Hf O O O O O O O O O Hf O O O Hf Hf O O Hf O Hf O O Hf O Hf O Hf O O O Hf O Hf Hf O O O O O Hf Hf O Hf Hf Hf Hf O O O O O O Hf O O O O Hf O O O Be O Al Be O O Al O", "tags": "011110111000001011111011111000010110111000100010011000110110111011010101211221211111222112112222112221111222212121111222221121121111112211222222111111111", "positions_angstrom": [[4.499, 5.243, 7.918], [1.942, 2.545, 9.571], [5.761, 3.492, 16.895], [6.878, 2.502, 11.541], [1.524, 8.291, 10.646], [5.368, 9.921, 7.748], [5.526, 8.97, 13.983], [6.913, 4.666, 12.94], [9.907, 3.5, 9.308], [0.792, 3.009, 8.569], [7.914, 2.068, 6.294], [8.447, 5.785, 8.428], [2.76, 0.124, 5.554], [0.438, 2.083, 5.784], [9.35, 5.03, 9.608], [2.792, 8.955, 5.14], [9.963, 4.797, 13.246], [6.763, 7.801, 11.471], [1.037, 4.859, 12.888], [8.367, 4.737, 10.852], [10.506, 6.079, 10.022], [0.823, 3.657, 5.399], [0.398, 7.219, 11.13], [5.828, 1.047, 9.754], [6.651, 6.7, 14.605], [7.833, 10.214, 11.676], [0.209, 0.689, 14.023], [3.788, 9.513, 7.941], [1.086, 4.467, 7.85], [6.609, 2.054, 5.289], [2.963, 7.455, 5.971], [4.879, 6.885, 9.954], [4.731, 3.863, 5.664], [5.277, 0.856, 12.509], [4.645, 5.352, 9.526], [4.02, 1.155, 5.135], [2.712, 3.415, 10.703], [1.175, 6.387, 12.303], [4.21, 1.134, 14.813], [8.201, 5.135, 6.971], [9.337, 1.757, 5.541], [6.716, 5.608, 6.402], [0.696, 9.661, 13.815], [8.079, 3.522, 6.998], [2.84, 0.066, 7.173], [6.01, 0.874, 8.164], [5.859, 4.503, 10.26], [5.057, 2.26, 5.822], [9.622, 5.495, 6.2], [8.096, 8.655, 11.954], [5.396, 1.71, 11.154], [3.342, 8.028, 7.448], [1.396, 0.926, 5.094], [5.08, 5.308, 6.389], [2.81, 9.243, 10.924], [6.98, 4.183, 11.396], [7.493, 1.018, 7.485], [2.632, 10.399, 12.017], [3.247, 4.813, 10.109], [1.676, 6.366, 5.988], [4.045, 2.572, 11.081], [6.893, 8.315, 14.534], [4.761, 6.23, 12.536], [4.261, 6.503, 5.591], [3.413, 9.688, 9.502], [4.697, 3.371, 13.979], [0.707, 5.04, 6.338], [5.2, 7.366, 11.482], [0.707, 1.94, 7.366], [1.6, 3.77, 11.81], [5.08, 1.998, 7.434], [4.1, 8.554, 11.748], [9.178, 4.634, 20.333], [0.437, 8.877, 16.646], [9.042, 10.034, 18.178], [3.926, 2.048, 21.439], [7.426, 2.048, 21.441], [1.996, 4.536, 14.182], [5.675, 5.997, 21.814], [7.34, 8.904, 17.771], [2.181, 10.147, 18.161], [3.649, 5.799, 15.617], [6.51, 4.571, 15.85], [5.107, 5.317, 14.251], [0.422, 8.771, 20.057], [9.179, 3.192, 21.863], [3.926, 8.77, 20.054], [8.189, 8.442, 13.557], [7.354, 9.162, 15.837], [3.93, 6.048, 19.855], [6.137, 7.193, 17.529], [0.86, 5.1, 16.437], [7.42, 8.769, 20.056], [9.171, 9.883, 20.34], [7.424, 6.05, 19.855], [9.172, 0.748, 21.813], [1.528, 1.642, 14.071], [0.479, 3.613, 17.699], [5.674, 9.887, 20.344], [7.43, 3.52, 20.047], [2.175, 3.19, 21.857], [0.28, 0.322, 17.544], [5.503, 9.724, 18.126], [2.85, 2.66, 15.125], [8.881, 6.238, 15.898], [0.426, 6.051, 19.854], [5.679, 4.636, 20.332], [5.675, 0.752, 21.82], [0.423, 7.294, 21.444], [10.007, 0.64, 15.549], [3.924, 7.294, 21.443], [6.647, 2.188, 17.029], [9.17, 8.438, 21.868], [5.772, 4.599, 18.168], [7.569, 5.834, 17.614], [9.632, 2.066, 17.596], [3.831, 5.623, 17.691], [0.424, 2.047, 21.437], [2.174, 5.995, 21.81], [3.928, 3.519, 20.045], [2.174, 0.748, 21.81], [0.422, 0.8, 19.854], [8.918, 3.474, 15.362], [8.313, 1.792, 15.965], [7.421, 7.294, 21.444], [1.626, 2.208, 16.741], [8.395, 5.059, 14.383], [2.174, 9.882, 20.338], [3.93, 10.064, 13.579], [10.478, 6.885, 16.948], [2.294, 4.568, 18.296], [9.27, 4.743, 18.179], [9.543, 1.297, 13.095], [2.99, 7.41, 17.651], [3.932, 0.8, 19.856], [2.174, 8.437, 21.866], [3.681, 9.189, 17.388], [1.147, 7.021, 15.123], [7.422, 0.8, 19.857], [0.426, 3.52, 20.043], [5.671, 8.441, 21.872], [2.178, 4.634, 20.332], [9.175, 5.997, 21.812], [5.677, 3.194, 21.858], [9.488, 8.001, 11.398], [1.942, 5.691, 15.309], [4.18, 3.425, 16.662], [7.861, 1.125, 12.704], [5.428, 1.903, 14.022], [3.035, 9.268, 15.372], [8.78, 7.428, 18.01], [1.332, 8.723, 15.111], [7.038, 1.576, 14.232]]}, "run_times": ["melt and quench of 2 cells with the learned potential PET-MAD, 64 runs (153 atoms): 2,022 to 5,559 s each on 4 vCPUs (AMD EPYC, Intel Xeon).", "r²SCAN relaxation, 128 runs (153 atoms): 87 to 717 s each on 16 vCPUs (AMD EPYC, Intel Xeon).", "HSE06 single point, 4 runs (153 atoms): 352 to 826 s each on 16 vCPUs (AMD EPYC, Intel Xeon)."]}